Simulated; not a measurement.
{"formula": "Bi2O3", "space_group": "P4_2/nmc", "property": "band gap", "method": {"name": "HSE06, without phonons or spin–orbit coupling, but for the values that name the coupling", "program": "dft", "known_error": "In our tests on 150 semiconductors to which it gave 1 to 4 eV, HSE06 missed the measured gap by 0.3 eV on average, and was up to about 1 eV too narrow in ionic ones."}, "notes": ["HSE06's band edges were sought on its k-mesh, at points where the ground state's bands lie at or near their edges, and where its own levels pointed to a narrower gap. So a place that symmetry doesn't fix is usually taken from those bands, and is only rough.", "The change that spin–orbit coupling makes to the gap is from HSE06 made self-consistent with it.", "In our tests on 16 gaps under 4 eV, HSE06 with the coupling was 0.2 eV narrower than measured on average, and it can be 1 eV narrower in an ionic crystal.", "Coordinates of k are in the reciprocal axes of the conventional cell.", "The remaining notes are on the crystal's structure and ground state.", "A measured crystal that otherwise matches it is reported with a distortion to a lower symmetry, which the calculated one lacks."], "values": {"band_gap_eV": 2.39, "gap_type": "indirect", "valence_top_at": "near k = (0.33, 0.33, 0)", "conduction_bottom_at": "Γ", "least_direct_gap_eV": 2.58, "least_direct_gap_at": "Γ", "band_gap_with_spin_orbit_eV": 2.3, "least_direct_gap_with_spin_orbit_eV": 2.47}, "measured": ["The measured optical gap is 2.27 eV, from a Tauc plot for an indirect gap, at an unstated temperature, by diffuse reflectance, on a powder, for the crystal whose published structure has space group P-42_1c (Cadenbach et al., Molecules, 2025).", "A measured optical gap includes the effect of vibrations, which usually narrow it, by as much as 1 eV in the widest gaps. The exciton's binding lowers it too, and only some calculations include that. It can lie above a calculated one where the gap is indirect or forbidden, or where it is read from a Tauc plot, which depends on the kind of transition that is assumed.", "Measured on Bi2O3 (phase not stated): band gap 2.8 eV (n-type electrode).", "Measured on Bi2O3 (β, tetragonal, P-421c): band gap 2.58 eV.", "Measured on Bi2O3 (α, monoclinic, P21/c): band gap 2.8 eV.", "Measured on Bi2O3 (P21/c): band gap 2.8 eV (approximate)."], "structure": {"origin_choice": 2, "cell": {"a": 7.762, "c": 5.665}, "sites": [["Bi", "8g", 0.25, 0.0047, 0.0062], ["O", "4d", 0.25, 0.25, 0.3517], ["O", "8f", 0.5499, 0.4501, 0.25]], "relaxed_in": "r²SCAN", "starting_structure": "a calculated one from the Open Quantum Materials Database"}, "ground_state": {"method": "r²SCAN", "program": "dft", "energy_above_hull_meV_per_atom": 13, "band_gap_eV": 1.81, "band_gap_with_spin_orbit_eV": 1.71, "magnetic_order": "none"}, "notes_on_the_results": {"notes": ["The remaining notes are on the crystal's structure and ground state.", "The crystal lies 13 meV per atom above another structure of this formula, a measured one (COD 1526458) in space group P2_1/c."]}, "run_times": {"this_property": ["HSE06 single point with band energies, 2 runs (20 atoms): 16 s (3×3×3 k-mesh, bands at 1 k-point) and 18 s (36 k-points, bands at 5 k-points) on 16 vCPUs (AMD EPYC).", "HSE06+SOC single point with band energies (20 atoms, 3×3×3 k-mesh, bands at 1 k-point): 78 s on 32 vCPUs (AMD EPYC).", "Together these used 51 vCPU-minutes."]}}